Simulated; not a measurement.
{"formula": "NiPd2Sn6", "space_group": "P2_1/c", "property": "relaxed structure and formation energy", "method": {"name": "r²SCAN", "program": "dft", "known_error": "On alloys and other crystals with few anions or none in our tests, it missed measured formation enthalpies by 0.05 eV per atom and volumes by 1.5% on average. Its competing phases and elements may have used any of our builds. Put on one zero, their energies agreed within 0.13 meV per atom in nine of ten, but about one magnetic run in fifty ended in another state."}, "notes": ["A learned potential took the relaxation's first steps, and DFT finished it. No distortion of lower symmetry was looked for, except any that an order of spins or orbitals brings, so the crystal may be unstable against one.", "The values with spin–orbit coupling rest on a further run, with no atom moved. All the others leave it out.", "The hull is built from a list of measured and predicted phases of these elements, in the same method. Most of those were relaxed by a learned potential and then loosely by DFT, which in a few left the potential's cell as it was.", "In our tests the cohesive energies of 22 transition metals missed by 0.4 eV per atom on average, and a compound carries its elements' errors in proportion.", "The states at the Fermi level are averaged over about 0.1 eV.", "A label such as Sn1 counts that element's sites, in the structure's order.", "Our list of phases has no other structure of this formula, so none was compared.", "r²SCAN puts grey tin, the reference for Sn, about 0.1 eV per atom too far below white tin, the metal (against the real difference in Mehl et al., arXiv:2010.07168). So a metal's formation energy can be about 0.1 eV too high for each Sn atom, as our fit to measured intermetallics also finds, with a wide scatter. That changes its energy above the hull only where elemental Sn is a competing phase."], "structure": {"cell": {"a": 6.872, "b": 6.597, "c": 10.763, "beta": 128.32}, "sites": [["Ni", "2a", 0, 0, 0], ["Pd", "4e", 0.2299, 0.1707, 0.7411], ["Sn", "4e", 0.0863, 0.1649, 0.4224], ["Sn", "4e", 0.2865, 0.656, 0.4457], ["Sn", "4e", 0.4051, 0.5464, 0.7789]], "relaxed_in": "r²SCAN", "before_relaxation": {"source": "a calculated one from the Alexandria database", "space_group": "P2_1/c", "cell": {"a": 6.935, "b": 6.682, "c": 10.752, "beta": 127.55}, "sites": [["Ni", "2a", 0, 0, 0], ["Pd", "4e", 0.2293, 0.1652, 0.7406], ["Sn", "4e", 0.0891, 0.1643, 0.424], ["Sn", "4e", 0.2892, 0.6579, 0.4475], ["Sn", "4e", 0.4027, 0.542, 0.7799]]}}, "values": {"formation_energy_eV_per_atom": -0.184, "energy_above_hull_meV_per_atom": 88, "cohesive_energy_eV_per_atom": 3.79, "band_gap_eV": 0.0, "states_at_fermi_level_per_eV_per_atom": 0.37, "unenhanced_sommerfeld_coefficient_mJ_per_K2_per_mol_of_atoms": 0.86, "density_g_per_cm3": 8.53, "volume_Å3_per_atom": 21.27, "magnetic_order": "none", "formation_energy_with_spin_orbit_eV_per_atom": -0.179, "band_gap_with_spin_orbit_eV": 0.0, "states_at_fermi_level_with_spin_orbit_per_eV_per_atom": 0.37, "dimensions_of_bonding": 3, "is_polar": false, "nearest_neighbours_Å": {"Ni–Sn": 2.55, "Pd–Sn": 2.67}, "neighbours": {"Ni": "6 Sn (2 at 2.55, 2 at 2.56 and 2 at 2.59 Å) and 2 Pd at 2.98 Å", "Pd": "8 Sn at 2.67 to 3.02 Å and 1 Ni at 2.98 Å", "Sn1": "1 Ni at 2.56 Å, 3 Pd (1 at 2.82, 1 at 2.89 and 1 at 2.92 Å) and 3 Sn (1 at 3.04, 1 at 3.11 and 1 at 3.26 Å)", "Sn2": "1 Ni at 2.59 Å, 3 Pd (1 at 2.92, 1 at 2.93 and 1 at 3.02 Å) and 4 Sn at 3.09 to 3.23 Å", "Sn3": "1 Ni at 2.55 Å, 2 Pd at 2.67 and 2.77 Å and 4 Sn at 3.04 to 3.26 Å"}, "lowest_mixture_of_other_formulas": [{"formula": "PdSn2", "space_group": "Fm-3m", "share_of_atoms": 0.667, "formation_energy_eV_per_atom": -0.338, "structure_is_by_analogy": true}, {"formula": "NiSn", "space_group": "P6_3/mmc", "share_of_atoms": 0.222, "formation_energy_eV_per_atom": -0.21}, {"formula": "Sn", "share_of_atoms": 0.111}], "energy_above_that_mixture_meV_per_atom": 88}, "notes_on_the_results": {"notes": ["The formation energy is relative to ferromagnetic fcc Ni, fcc Pd (ferromagnetic in r²SCAN, unlike the real metal; the moments lower that metal by about 10 meV per Pd atom) and grey Sn.", "The PdSn₂ in the mixture lies 7 meV per atom below a measured form, which is in space group I4_1/acd (COD 1536200).", "No lower state came from starting with parallel or opposed spins."]}, "run_times": {"relaxation_and_ground_state": ["The learned potential PET-OMat, first guess at the structure, which DFT may not use (18 atoms): 15 s on 4 vCPUs (AMD EPYC).", "r²SCAN single point, 2 runs (18 atoms): 31 s (80 k-points, light settings) and 42 s (30 k-points, spin-polarised) on 4 vCPUs (Intel Xeon).", "r²SCAN single point, 11 runs: from 13 s (18 atoms, 96 k-points, light settings) to 81 s (36 atoms, 48 k-points, spin-polarised, light settings) on 16 vCPUs (Intel Xeon), summing to 6.3 min.", "r²SCAN relaxation, 2 runs (18 atoms, 6 steps): 36 s (96 k-points) and 74 s (224 k-points) on 16 vCPUs (Intel Xeon).", "r²SCAN single point with band energies (18 atoms, 120 k-points, bands at 204 k-points): 32 s on 16 vCPUs (Intel Xeon).", "r²SCAN single point with density of states (18 atoms, 54 k-points, 432-point k-mesh for the density of states): 30 s on 16 vCPUs (Intel Xeon).", "r²SCAN+SOC single point with density of states (18 atoms, 54 k-points, 432-point k-mesh for the density of states): 2.6 min on 16 vCPUs (Intel Xeon).", "Together these used 3.2 vCPU-hours."]}}